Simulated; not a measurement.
{"formula": "Ca5GeSe6", "space_group": "C2/m", "property": "refractive index and optical absorption", "method": {"name": "r²SCAN+rVV10 by independent particles, moved to HSE06's gap, without excitons, local fields, phonons or spin–orbit coupling", "program": "dft", "known_error": "In our tests on 54 crystals with direct gaps over 1.2 eV, it missed the refractive index measured below the gap by 3% on average, while Abbe numbers were about a quarter too high, and absorption near the edge was often only half the measured."}, "notes": ["The onsets share the error of HSE06's gap. In our tests on 150 semiconductors to which it gave 1 to 4 eV, HSE06 missed the measured gap by 0.3 eV on average, and was up to about 1 eV too narrow in ionic ones.", "Coordinates of k are in the reciprocal axes of the conventional cell.", "The remaining notes are on the crystal's structure and ground state.", "The gap in r²SCAN+rVV10 is typically 20 to 30% too narrow, by our tests."], "structure": {"cell": {"a": 7.191, "b": 12.453, "c": 7.19, "beta": 109.47}, "sites": [["Ca", "2a", 0, 0, 0], ["Ca", "4g", 0, 0.3338, 0], ["Ca", "4h", 0, 0.1667, 0.5], ["Ge", "2d", 0, 0.5, 0.5], ["Se", "4i", 0.2543, 0, 0.7459], ["Se", "8j", 0.2461, 0.3361, 0.7469]], "relaxed_in": "r²SCAN+rVV10", "starting_structure": "a calculated one from the Alexandria database"}, "values": {"refractive_index_at_long_wavelengths": 2.5, "electronic_permittivity": 6.23, "refractive_index_at_589_nm": 2.67, "birefringence_at_long_wavelengths": 0.004, "birefringence_at_589_nm": 0.006, "abbe_number": 11, "onset_of_direct_absorption_at_1_per_μm_eV": 3.46, "onset_above_band_gap_eV": 0.54, "onset_of_direct_absorption_at_10_per_μm_eV": 3.86, "direct_absorption_at_589_nm_per_μm": 0, "efficiency_of_an_ideal_solar_cell_0.5_μm_thick_by_direct_absorption_percent": 1.3}, "ground_state": {"method": "r²SCAN+rVV10", "program": "dft", "energy_above_hull_meV_per_atom": 40, "magnetic_order": "none"}, "notes_on_the_results": {"notes": ["Every transition is moved up by 0.47 eV, which makes the least direct gap 3.25 eV, as in HSE06. The band gap in HSE06 is 2.92 eV, and without phonons nothing is absorbed between the two.", "The transition across r²SCAN+rVV10's least direct gap, at the zone-boundary point k = (0, 1, 0), is forbidden or nearly so: its Kane energy 2|p|²/m is under 0.01 eV. The first transition at that point whose mean Kane energy is 1 eV or more lies 0.84 eV higher.", "The polarisations' onsets lie close together: their spread, from where one reaches 1 per μm to where all do, is 0.06 eV.", "Up to 10 eV, the mean ε₂, smoothed, has a peak of 16 at 5.0 eV.", "Sunlight (AM1.5G) offers 2.3 mA/cm² above the band gap of 2.92 eV, of which a film 500 nm thick on a mirror, with no reflection at its front, absorbs 0.6 by direct transitions. With only the radiative loss of a perfect absorber with that gap, a film's efficiency would be 1.3%. With so indirect a gap a real film also absorbs with a phonon's help, as silicon does, and could be far more efficient."]}, "run_times": {"this_property": ["HSE06 single point with band energies (12 atoms, 36 k-points, bands at 5 k-points): 36 s on 16 vCPUs (AMD EPYC).", "r²SCAN+rVV10 single point with independent-particle optics, 2 runs (12 atoms, 63 k-points): 37 s (1 k-point for the optics, 50 empty bands) and 13 min (81 empty bands) on 4 vCPUs (AMD EPYC).", "Together these used 64 vCPU-minutes."]}}